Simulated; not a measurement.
{"subject": "Diffusion of one Mo adatom on monolayer WSe₂", "series": ["Adatoms on monolayer WSe₂, in which the adatom changes", "Mo adatoms on free-standing monolayers, in which the monolayer changes"], "substrate": "The cell has W₁₆Se₃₂ and one adatom, in 13.20 × 13.20 Å at 60°, and is 18.8 Å high. The sheet is free-standing, with no atom held, and its unstrained r²SCAN+rVV10 lattice constant is 3.299 Å. The clean slab was relaxed in each semilocal method, also from one random shake, which found nothing lower by over 0.02 eV.", "method": {"r²SCAN+rVV10": "Plane-wave PAW in the DFT code, with a cutoff of 450 eV (the middle of a smooth one), 2 × 2 k-points centred on Γ, Gaussian smearing of 0.01 eV extrapolated to zero, and a dipole correction. Spin is collinear, with a free moment. Each site and saddle is converged to 0.03 eV/Å on DFT's own forces, and each saddle's DFT curvature along its path is negative or nearly zero, unless a doubt says otherwise. Forces had an SCF tolerance of 1e-6 eV an atom, which is looser than the default. Each energy had the default, and the program's search for lower electronic states.", "rev-vdW-DF2": "Converged in the same way at its own lattice constant (+0.2%), with a cutoff of 420 eV. Its points began at r²SCAN+rVV10's, and it had no search of its own for other sites or paths.", "PBEsol": "Converged in the same way at its own lattice constant (-0.9%), with a cutoff of 420 eV. Its points began at r²SCAN+rVV10's, and it had no search of its own for other sites or paths.", "HSE06+D3(BJ)": "Single points on r²SCAN+rVV10's structures, at 420 eV, with the search for lower electronic states. D3 has its published weights, under which its coefficients can jump along a path, so the barriers are HSE06's without it. Only each route's highest saddle was repeated.", "search": "The learned potential PET-MAD-S v1.6.0 and then PET-OMat-S v1.0.0, corrected to this case's 18 r²SCAN+rVV10 points, proposed the structures. From 6 unlike places it found 2 sites and traced 2 paths between sites. Exchange with the surface's atoms isn't covered. Every energy here is DFT's, but which sites a saddle joins, and the stability of each point in other directions, rest on that corrected potential.", "left_out": "The energies have no zero-point or thermal part, and no spin–orbit coupling. The cell is neutral, and the surface has no defects but those named."}, "known_errors": ["Against 87 measured barriers on flat faces, mostly of metals, r²SCAN+rVV10's median error is 26% (0.08 eV), more often too high than too low, which misses our mark of 20%. Between cases that share an adatom or a substrate and differ by over 0.1 eV, it has the right order in 169 of 186 pairs, with a mean error of 47% of the mean difference. The measurements have errors too, and those of different laboratories sometimes differ severalfold. Only 9 of them aren't on metals (Ge(001), Si(001), TiO2(110), graphene), and there the median error is 31% (0.09 eV), or 26% in PBEsol.", "Against 26 measured adsorption energies of metal atoms, nearly all on metals, r²SCAN+rVV10's median error is 26% (0.53 eV; always guessing the measured median gives 15%), and it binds too strongly in 21. That misses our mark of 10%.", "A harder search from other starts, begun on another potential, was made for 10 random cases of this sort. It changed 1 of 8 barriers by over 0.03 eV (+0.03 eV), and 1 more had a value in only one of the searches. Rearranged structures are only met by chance, and it met one over 0.1 eV below the usual search's lowest in none of those cases. In one its lowest site was 0.4 eV (15%) higher.", "In 5 random cases on sheets, a wider cell changed barriers by a mean of 0.01 eV (2% of their mean size) and at most 0.02 eV, and adsorption energies by a mean of 0.03 eV (1% of their mean size) and at most 0.08 eV. In 1 case the larger cell gave no barrier."], "meanings": "An adsorption energy is from the clean slab and the free atom, and is negative where the atom binds. A barrier for hopping is the highest saddle on the lowest route that was found from the adatom's lowest site to a copy of it, less that site's energy. A structure counts as rearranged, and not as a site, if an atom of the slab has left its place, or if the adatom lies over 2 Å below where it would touch the slab from above (by covalent radii).", "energies_eV": {"barrier for hopping, in the easiest direction": {"r²SCAN+rVV10": 0.066, "HSE06": 0.028}, "adsorption energy": {"r²SCAN+rVV10": -0.725, "HSE06+D3(BJ)": -1.01}}, "agreement_between_methods": ["The barrier for hopping spans 0.166 eV among these 4 methods, or 167% of their mean size.", "The adsorption energy spans 0.285 eV among these 4 methods, or 32% of their mean size.", "They agree on the sign of each energy that more than one of them gives."], "rates_per_second": {"about": "At 25, 100, 250 and 400 °C, for crossing one copy of that saddle from the site that its barrier counts from, by transition-state theory with no tunnelling or recrossing. Every method takes r²SCAN+rVV10's prefactors, which treat the adatom alone, on a held slab, as a quantum harmonic oscillator. The prefactors haven't been checked against measurements, and an error of 0.1 eV in a barrier changes a rate 49-fold at 25 °C and 5.6-fold at 400 °C.", "hopping, in the easiest direction": {"prefactor": "1.5e12, 1.5e12, 1.5e12, 1.5e12 (from vibrations of 1.5, 1.5 and 2.0 THz at the site, and 1.4 and 2.1 THz across the saddle)", "note": "The barrier is under 3 kT from 25 °C in r²SCAN+rVV10 and HSE06, and from 250 °C in rev-vdW-DF2. The motion is then no longer by separate hops, and the rate is only a scale.", "r²SCAN+rVV10": "1.1e11, 1.9e11, 3.4e11, 4.7e11", "rev-vdW-DF2": "2.1e10, 4.9e10, 1.3e11, 2.2e11", "PBEsol": "7.7e8, 3.5e9, 2.0e10, 5.1e10", "HSE06": "4.9e11, 6.1e11, 7.8e11, 9.0e11", "fastest_over_slowest": "6.4e2, 1.7e2, 40, 17"}}, "routes_in_r²SCAN+rVV10": {"barrier for hopping, in the easiest direction": "Routes of this height span the whole plane. On the corrected potential one of them has 2 moves, of 1.9 and 1.9 Å, and advances by (1.6, -2.8) Å."}, "sites_and_saddles_in_r²SCAN+rVV10": {"lowest site": {"place": "the site above W", "nearest_neighbours_A": "2 Se at 2.84, 1 Se at 2.85, 1 W at 3.76", "height_over_the_clean_slab's_outermost_atom_A": 2.11, "most_displaced_atom_of_the_slab": "Se, by 0.03 Å", "adatom's_Bader_charge_e": 0.34, "adatom's_Hirshfeld_moment_muB": 5.02, "cell's_moment_muB": 6.0, "highest_filled_and_lowest_empty_level_at_the_sampled_k_points_from_the_vacuum_eV": {"r²SCAN+rVV10": [-4.3, -3.48], "HSE06+D3(BJ)": [-4.14, -3.2]}, "atoms_around_the_adatom_A": "Mo 0.00 0.00 0.00; Se -1.66 0.96 -2.09; Se 0.00 -1.93 -2.09; Se 1.67 0.96 -2.09; W 0.00 0.00 -3.76; Se -3.30 -1.91 -2.11; Se 0.00 3.82 -2.11; Se 3.31 -1.91 -2.11"}, "saddle of the hop": {"energy_over_the_lowest_site_eV": 0.066, "place": "0.9 Å from a hexagon's centre", "nearest_neighbours_A": "1 Se at 2.85, 1 Se at 2.87", "height_over_the_clean_slab's_outermost_atom_A": 2.34, "most_displaced_atom_of_the_slab": "W, by 0.01 Å", "adatom's_Bader_charge_e": 0.29, "adatom's_Hirshfeld_moment_muB": 5.22, "cell's_moment_muB": 6.0, "highest_filled_and_lowest_empty_level_at_the_sampled_k_points_from_the_vacuum_eV": {"r²SCAN+rVV10": [-4.33, -3.43], "HSE06+D3(BJ)": [-4.2, -3.17]}, "adatom's_rough_share_of_the_motion_along_the_path": 0.97, "atoms_around_the_adatom_A": "Mo 0.00 0.00 0.00; Se -0.83 -1.42 -2.33; Se 0.83 1.45 -2.33; Se 2.47 -1.41 -2.33; Se -2.48 1.45 -2.33; W -0.82 0.49 -4.00"}, "other site 1": {"energy_over_the_lowest_site_eV": 0.031, "place": "a hexagon's centre", "nearest_neighbours_A": "2 Se at 2.94, 1 Se at 2.95", "height_over_the_clean_slab's_outermost_atom_A": 2.26, "most_displaced_atom_of_the_slab": "Se, by 0.02 Å", "adatom's_Bader_charge_e": 0.31, "adatom's_Hirshfeld_moment_muB": 5.15, "cell's_moment_muB": 6.0, "highest_filled_and_lowest_empty_level_at_the_sampled_k_points_from_the_vacuum_eV": {"r²SCAN+rVV10": [-4.34, -3.42]}, "atoms_around_the_adatom_A": "Mo 0.00 0.00 0.00; Se 1.64 -0.95 -2.24; Se -0.01 1.90 -2.24; Se -1.66 -0.95 -2.24; W 1.64 0.95 -3.92; W -0.01 -1.91 -3.92; W -1.65 0.95 -3.92"}}, "clean_surface": {"band_edges_on_a_Γ_centred_3x3_mesh_from_the_vacuum_eV": {"r²SCAN+rVV10": [-5.35, -3.64], "HSE06+D3(BJ)": [-5.48, -3.44]}, "the_same_at_the_k_points_of_the_adatom's_runs,_which_can_miss_the_edges": {"r²SCAN+rVV10": [-5.51, -3.41], "HSE06+D3(BJ)": [-5.66, -3.18]}}, "free_atom": {"moment_muB": {"r²SCAN+rVV10": 6.0, "rev-vdW-DF2": 6.0, "PBEsol": 6.0, "HSE06+D3(BJ)": 6.0}}, "run_times": ["r²SCAN+rVV10 scan of a sheet's lattice constant in the DFT code (3 atoms): 15 s on 8 vCPUs (AMD EPYC).", "r²SCAN+rVV10 relaxation of a clean slab (48 atoms): 190 s on 16 vCPUs (AMD EPYC).", "search for sites and paths on the learned potential PET-MAD-S v1.6.0 (49 atoms): 161 s on 8 vCPUs (AMD EPYC).", "r²SCAN+rVV10 single points that steer the search in the DFT code, 5 runs (49 atoms): 132 to 399 s each on 16 vCPUs (AMD EPYC, AMD EPYC 9755, Intel Xeon).", "search for sites and paths on the learned potential PET-OMat-S v1.0.0, corrected to the DFT points so far, 3 runs (49 atoms): 53 to 127 s each on 8 vCPUs (AMD EPYC, Intel Xeon).", "r²SCAN+rVV10 points that settle a minimum, and its search for lower states, in the DFT code, 2 runs (49 atoms): 441 to 632 s each on 16 vCPUs (AMD EPYC 9755, Intel Xeon 6975P-C).", "r²SCAN+rVV10 points that settle a saddle, and its search for lower states, in the DFT code (49 atoms): 714 s on 16 vCPUs (Intel Xeon Platinum 8488C).", "r²SCAN+rVV10 single point of a clean slab, with the search for lower states, in the DFT code (48 atoms): 168 s on 16 vCPUs (AMD EPYC).", "r²SCAN+rVV10 states of a free atom in the DFT code (1 atoms): 25 s on 8 vCPUs (AMD EPYC).", "r²SCAN+rVV10 single point of a clean slab, for its band edges, in the DFT code (48 atoms): 8 s on one H200.", "r²SCAN+rVV10 single points for the adatom's vibrations in the DFT code, 2 runs (49 atoms): 306 to 422 s each on 16 vCPUs (Intel Xeon, Intel Xeon 6975P-C).", "rev-vdW-DF2 scan of a sheet's lattice constant in the DFT code (3 atoms): 22 s on 8 vCPUs (AMD EPYC).", "rev-vdW-DF2 relaxation of a clean slab, 2 runs (48 atoms): 28 to 226 s each on 16 vCPUs (Intel Xeon).", "rev-vdW-DF2 single point of a clean slab, with the search for lower states, in the DFT code (48 atoms): 161 s on 16 vCPUs (Intel Xeon).", "rev-vdW-DF2 states of a free atom in the DFT code (1 atoms): 18 s on 8 vCPUs (AMD EPYC).", "rev-vdW-DF2 points that settle a minimum, and its search for lower states, in the DFT code, 2 runs (49 atoms): 323 to 346 s each on 16 vCPUs (AMD EPYC 9755, Intel Xeon).", "rev-vdW-DF2 points that settle a saddle, and its search for lower states, in the DFT code (49 atoms): 167 s on 16 vCPUs (AMD EPYC).", "PBEsol scan of a sheet's lattice constant in the DFT code (3 atoms): 18 s on 8 vCPUs (AMD EPYC).", "PBEsol relaxation of a clean slab, 2 runs (48 atoms): 20 to 72 s each on 16 vCPUs (AMD EPYC, Intel Xeon).", "PBEsol single point of a clean slab, with the search for lower states, in the DFT code (48 atoms): 121 s on 16 vCPUs (Intel Xeon).", "PBEsol states of a free atom in the DFT code (1 atoms): 10 s on 8 vCPUs (AMD EPYC).", "PBEsol points that settle a minimum, and its search for lower states, in the DFT code, 2 runs (49 atoms): 135 to 193 s each on 16 vCPUs (AMD EPYC).", "PBEsol points that settle a saddle, and its search for lower states, in the DFT code (49 atoms): 327 s on 16 vCPUs (AMD EPYC 9755).", "HSE06+D3(BJ) single point of a clean slab, with the search for lower states, in the DFT code (48 atoms): 1,375 s on 32 vCPUs (AMD EPYC 9755).", "HSE06+D3(BJ) states of a free atom in the DFT code (1 atoms): 21 s on 8 vCPUs (AMD EPYC).", "HSE06+D3(BJ) single point of a clean slab, for its band edges, in the DFT code (48 atoms): 103 s on 32 vCPUs (AMD EPYC 9755).", "HSE06+D3(BJ) single points, with the search for lower states, in the DFT code (49 atoms): 2,572 s on 32 vCPUs (AMD EPYC 9755)."]}